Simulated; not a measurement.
{"formula": "TlNbO(P2O7)", "space_group": "P2_1/c", "property": "band gap", "method": {"name": "HSE06, without phonons or spin–orbit coupling, but for the values that name the coupling", "program": "dft"}, "notes": ["The change that spin–orbit coupling makes to the gap is from HSE06 made self-consistent with it.", "Coordinates of k are in the reciprocal axes of the conventional cell."], "caution": "The crystal's structure or ground state is in some doubt; see the notes after the results.", "structure": {"cell": {"a": 5.081, "b": 12.828, "c": 12.047, "beta": 111.08}, "sites": [["Tl", "4e", 0.2454, 0.1147, 0.0221], ["Nb", "4e", 0.4061, 0.0736, 0.7029], ["P", "4e", 0.0797, 0.7516, 0.7915], ["P", "4e", 0.191, 0.0865, 0.3867], ["O", "4e", 0.0632, 0.5157, 0.134], ["O", "4e", 0.0759, 0.2002, 0.3401], ["O", "4e", 0.1589, 0.2017, 0.6762], ["O", "4e", 0.2351, 0.6663, 0.3761], ["O", "4e", 0.2557, 0.6651, 0.7649], ["O", "4e", 0.3558, 0.0504, 0.3092], ["O", "4e", 0.3653, 0.1011, 0.5152], ["O", "4e", 0.4551, 0.0541, 0.8517]], "relaxed_in": "r²SCAN", "starting_structure": "a calculated one from the Materials Project"}, "values": {"band_gap_eV": 4.14, "gap_type": "indirect", "valence_top_at": "zone-boundary point k = (0.5, 0, 0)", "conduction_bottom_at": "Γ", "least_direct_gap_eV": 4.39, "least_direct_gap_at": "Γ", "band_gap_with_spin_orbit_eV": 4.13, "least_direct_gap_with_spin_orbit_eV": 4.38}, "ground_state": {"method": "r²SCAN", "program": "dft", "energy_above_hull_meV_per_atom": 5, "band_gap_eV": 3.32, "band_gap_with_spin_orbit_eV": 3.31, "magnetic_order": "none"}, "notes_on_the_results": {"notes": ["The remaining notes are on the crystal's structure and ground state.", "The crystal lies 5 meV per atom above another structure of this formula, one from OQMD in space group C2/m."], "on_the_method": {"known_error": "In our tests on 35 oxides of early transition metals to which it gave over 4 eV, HSE06's gap was always wider than the measured one, mostly an edge of absorption, by 1.0 eV on average."}}, "run_times": {"this_property": ["HSE06 single point with band energies (48 atoms, 8 k-points, bands at 5 k-points): 35 s on 32 vCPUs (AMD EPYC).", "HSE06 single point with band energies (48 atoms, 6 k-points, bands at 1 k-point): 28 s on 16 vCPUs (AMD EPYC).", "HSE06+SOC single point with band energies (48 atoms, 6 k-points, bands at 1 k-point): 99 s on 32 vCPUs (AMD EPYC).", "Together these used 79 vCPU-minutes."]}}